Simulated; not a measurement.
{"formula": "Ca6As2ON", "space_group": "P4/mmm", "property": "plasma frequency and Fermi velocity", "method": {"name": "r²SCAN", "program": "The DFT code and BoltzTraP2 26.3.1", "known_error": "In our tests on 28 metals, its plasma frequencies missed the measured ones by 13% in the median and were mostly too high, most of all in the magnets Fe and FeSn, at 1.7 and 2.6 times the measured."}, "notes": ["BoltzTraP2 interpolated the bands from 252 irreducible k-points. The sums over the Fermi surface are at 300 K, without spin–orbit coupling. The plasma frequency is Drude's, unscreened. All electrons are taken to have one mean free path λ, which isn't calculated. Correlations that make electrons heavier are left out."], "structure": {"cell": {"a": 4.703, "c": 9.415}, "sites": [["Ca", "2e", 0, 0.5, 0.5], ["Ca", "2f", 0, 0.5, 0], ["Ca", "2g", 0, 0, 0.2533], ["As", "2h", 0.5, 0.5, 0.2395], ["O", "1a", 0, 0, 0], ["N", "1b", 0, 0, 0.5]], "relaxed_in": "r²SCAN", "starting_structure": "a calculated one from the Alexandria database"}, "values": {"plasma_frequency_eV": 2.66, "rms_fermi_velocity_1e5_m_per_s": 4.52, "resistivity_times_mean_free_path_1e-16_ohm_m2": 33.1, "lowest_plasma_frequency_eV": 2.33, "highest_plasma_frequency_eV": 2.81, "resistivity_times_mean_free_path_along_best_axis_1e-16_ohm_m2": 29.3, "resistivity_times_mean_free_path_along_worst_axis_1e-16_ohm_m2": 44.4}, "ground_state": {"method": "r²SCAN", "program": "dft", "energy_above_hull_meV_per_atom": 102, "magnetic_order": "none"}, "notes_on_the_results": {"notes": ["The plasma frequency is 2.81 eV in the ab plane and 2.33 along c, with a root mean square of 2.66. On their own k-mesh, these sums have 0.28 states per eV and atom at the Fermi level.", "The resistivity times λ is 29.3 × 10⁻¹⁶ Ω m² in the ab plane and 44.4 along c, with a harmonic mean of 33.1."]}, "run_times": {"this_property": ["r²SCAN single point with band energies (10 atoms, 216 k-points, bands at 50 k-points): 24 s on 4 vCPUs (Intel Xeon).", "r²SCAN single point with band energies, 4 runs (10 atoms, 216 k-points): from 7 s (bands at 252 k-points) to 14 s (bands at 320 k-points) on 16 vCPUs (AMD EPYC), summing to 42 s.", "BoltzTraP2, band interpolation and Boltzmann transport, 3 runs (10 atoms, 7 bands): from 3 s (50 irreducible k-points) to 5 s (252 irreducible k-points) on 4 vCPUs (AMD EPYC), summing to 12 s.", "Together these used 14 vCPU-minutes."]}}